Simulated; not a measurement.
{"formula": "Zn2MnBr6", "space_group": "Ibam", "property": "altermagnetism and spin splitting", "method": {"name": "r²SCAN+U+rVV10 (U = 1.7 eV on Mn)", "program": "dft", "known_error": "Its classing of a given order agreed with a second analysis for all 137 antiferromagnets in our tests, so it is as sure as the calculated order and structure."}, "notes": ["In the calculated order, spins are opposed in all of the Mn–Mn pairs at 6.35 Å and in none at 6.44 Å. The real crystal's pattern can be another.", "The remaining notes are on the crystal's structure and ground state.", "In our tests on five chlorides and bromides, the gap in r²SCAN with a U was up to 1.5 eV too narrow.", "r²SCAN+U+rVV10 can choose the wrong magnetic order, or give one to a crystal that really has none."], "caution": "The crystal's structure or ground state is in some doubt; see the notes after the results.", "values": {"is_altermagnet": false, "largest_spin_moment_within_a_sphere_μB": 4.45}, "structure": {"cell": {"a": 6.441, "b": 13.471, "c": 12.701}, "sites": [["Zn", "8j", 0.1168, 0.1787, 0], ["Mn", "4a", 0, 0, 0.25], ["Br", "8j", 0.247, 0.3485, 0], ["Br", "16k", 0.2366, 0.3922, 0.3428]], "relaxed_in": "r²SCAN+U+rVV10 (U = 1.7 eV on Mn)", "starting_structure": "a calculated one from the Alexandria database"}, "ground_state": {"method": "r²SCAN+U+rVV10", "program": "dft", "energy_above_hull_meV_per_atom": 50, "magnetic_order": "antiferromagnetic"}, "notes_on_the_results": {"notes": ["It isn't an altermagnet, since an inversion takes one spin's atoms to the other's, which makes the two spins' bands the same at every k-point. None of the orders that were searched is one.", "The remaining notes are on the crystal's structure and ground state.", "The crystal's relaxation moved far from the starting structure.", "The crystal's relaxation began in space group C2/c with 18 atoms in the primitive cell, and ended within 0.03 Å of the higher symmetry of space group Ibam."]}}